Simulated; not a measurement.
{"title": "A matched pair for the selective deposition of Co: CoCp₂, with SiMe₃(NMe₂) as the inhibitor, on Co(0001) and on SiO₂", "precursor": "CoCp₂ [bis(cyclopentadienyl)cobalt]", "inhibitor": "SiMe₃(NMe₂) [(dimethylamino)trimethylsilane]", "co-reactant": "H₂ [hydrogen]", "series": ["Selective deposition: each precursor, after SiMe₃(NMe₂) [(dimethylamino)trimethylsilane], on two surfaces. The first is bare Co(0001), and the second is amorphous SiO₂ with 4.1 OH per nm²", "Selective deposition: CoCp₂ [bis(cyclopentadienyl)cobalt], after each inhibitor, on two surfaces. The first is bare Co(0001), and the second is amorphous SiO₂ with 4.1 OH per nm²"], "method": "Plane-wave PAW DFT, on periodic slabs. Learned potentials quenched any glass and proposed the poses and paths, and r²SCAN+rVV10 refined the lowest, so it gives the structures, bond lengths and charges. The other functionals' energies are single points on those structures, with hybrids only where the slab has a gap. A lower pose or path may exist, and only a few sorts of first reaction were searched. On a layer those were up to three sorts at what is left of the surface, and one attack on the inhibitor.", "known_errors": "Such calculations failed our test of whether they predict a measured selectivity. A kinetic rule, which we fixed beforehand, turned their energies into a call of growth on one surface, on the other, or with no selectivity. It was right for 22 of 50 published cases (44%), where always saying “no selectivity” is right for 25. Of the 25 selective cases it got 6 and had 3 backwards, and it called 9 of the other 25 selective. Where all the functionals agreed it was right for 19 of 38. On 24 further cases it got 11, as does that same guess. This tests the slabs, the energies and that rule together, and says nothing of any one energy's accuracy. The simpler comparisons of rates that are given here weren't tested themselves, and neither they nor the methods' agreement should be read as a forecast of whether or where a film grows. Each surface is one small, ideal patch, which is taken to stay as it is. A rate is that of the most reactive site that was found, however scarce, so a face with few such sites can seem as reactive as one with many. Steps, grain boundaries, dirt, later reactions, the precursor's decomposition in the gas and the growth of nuclei are left out, so a ratio of first steps' rates isn't a film's selectivity. This method's transition states missed our check against measurements: r²SCAN+rVV10 put 18 of 19, mostly of small molecules on silicon and metals, lower against the gas than experiments do, and was off by 0.38 eV on average (76% of their mean size, or 3.7 decades in a rate at 250 °C), and rev-vdW-DF2 by 0.30 eV (59%). A second check judged r²SCAN+rVV10's mean errors by pass marks that we fixed beforehand. Its measurements are mostly of small molecules, and its desorptions mostly of weakly bound ones, near 200 K. The 55 free-energy barriers to desorption from metals were 22% off, mostly too high, which passes, but is no better than guessing one value for all (rev-vdW-DF2 was 30% off, mostly too low, and misses). Without Au and Ag r²SCAN+rVV10's error is 32%, which would miss. The 31 on bare oxides and graphite were 18% off, which passes (rev-vdW-DF2 was 29% off, and misses). The 20 prefactors of desorption were 1.5 decades off, mostly too high, which only just passes, but is no better than guessing one value for all. The 16 free-energy barriers to a first reaction on metals were 26% off, mostly too low, which misses (rev-vdW-DF2 was 26% off, mostly too low, and misses). The 14 free-energy barriers to a layer's decomposition on metals were 51% off, mostly too high, which misses, and is no better than guessing one value for all (rev-vdW-DF2 was 50% off, and misses). The worst was four times too high, in a perfect layer that left its fragments no free site, and 3 more layers gave no value. The 10 chances that a precursor reacts at a collision were 4.2 decades off, too high in 8, which misses, and is no better than guessing one value for all (rev-vdW-DF2 was 4.0 decades off, too high in 8, and misses). About half of those references are our estimates from the dose that saturates a face, whereas the calculation is for its best site. The 12 chances that H₂ or CH₄ reacts at a collision with a metal were 1.6 decades off, too high in 12, which passes (rev-vdW-DF2 was 1.0 decades off, too high in 10, and passes). The 43 full layers' densities were 27% off, which misses. On metals the outcome was right for 42 of 43 molecules that react on heating, and 18 of 27 that leave whole, which misses. Another 5 of its slowest cases hadn't ended. No rate was checked for a precursor of Mo, Ru or Hf, on a native oxide, or for any precursor on a layer. The SiO₂ slab isn't in its lowest form. The values here count from the slab as it was prepared, unless they say otherwise.", "definitions": "Energies are electronic ones, in eV, with no zero-point term. A binding energy, a top and a reaction energy count from the surface and the molecule apart, and are negative where they lie lower. A reaction's top is its highest saddle, or what stands in for one, and its products may lie higher still. Its barrier is that top above the whole molecule's bound state, as it's given. No barrier was searched between that state and the gas or a path's start, so the desorption barrier is taken as the binding's size. A reaction's values are those of the site where its path was followed, and its product may lie lower at another. A table of the fastest reaction's rates takes each method's own fastest at each temperature. But on a layer each reaction's way in from the gas was followed too, and gives the top where it's the harder step. A layer's loss counts from the intact layer, with any co-reactant apart. It's that of one of the better-held molecules, so a weaker one may go sooner, and the last ones later. A method that has no value for it is given r²SCAN+rVV10's in the fates. Those and the uptakes are a freshly dosed layer's, before any co-reactant. A star marks what is bound to the surface, and ·H a molecule or ligand that has taken up a hydrogen.", "rates": {"about": "Rates are by transition-state theory, from each named method's energies on r²SCAN+rVV10's structures, with a value for each temperature. The spread is the range of the methods' logarithms. rev-vdW-DF2 and optB88-vdW are close kin, so their agreement shows little. Gases are ideal, with their translation, rigid rotation, symmetry number and spin. Calculated vibrations are r²SCAN+rVV10's harmonic ones, of the whole molecule and of the surface's light atoms that it engages. A small imaginary one counts as real, and any under 50 cm⁻¹ is raised to that. Estimated vibrations come from a rule of ours, which turns a gas's rigid motions into soft vibrations and is fitted to calculated ones, so their prefactors are only typical ones. On 919 calculated states, most of them outside that fit, it misses the free energy's thermal part by 12% on average (about 13-fold in a rate at 280 °C), and by far more with bulky ligands, so it's shifted to match a like calculated state where there is one. For a bulky precursor that is bonded or reacting on an insulator's layer, that shift instead comes from fits of ours to how tightly its structure is held, made on about 4,000 calculated states. With each face left out in turn, they miss those states' thermal part by 5% on average (about threefold in a rate at 250 °C). They're less sure in the most crowded states, and at a top that is no saddle. On a conductor's layer the same fits are used, and are less sure, since they were made on insulators. They're corrected there by half of their mean miss on the clean face, for that precursor or else for others. Every site is taken to cover 0.2 nm², to match the calculated one, to ignore its neighbours and to trap each molecule that strikes it while it's empty. Desorption follows from that by detailed balance. “At once” marks a constant over kT/h, about 10¹³ s⁻¹, where this theory fails and no spread is given. A reaction's rate is how fast an unreacted site is converted for good, if that were its only reaction. A product can fall back until its by-product leaves, or until a further step uses it up, which is assumed to take a second. Only the time that a site spends unreacted is counted, so a rate can exceed that step's. A layer's group that leaves as a molecule counts as lost only once it's in the gas. An H atom that splits off an arriving molecule on a metal is assumed not to return. The rate includes the wait for a molecule, so it can't exceed the collisions, and methods that all reach that limit may still differ on the barrier. Tunnelling, other conformers and a weakly bound molecule's free gliding are left out, so the spread isn't the whole error. These are single steps on an ideal face, and not rates of growth.", "celsius": [150, 250, 350], "pressures_Pa": {"precursor": 10, "inhibitor": 100, "co-reactant": 100}}, "surfaces": {"Co(0001)": {"is": "bare Co(0001)", "work_function_eV": {"r²SCAN+rVV10": 5.11}}, "SiO₂": {"is": "amorphous SiO₂ with 4.1 OH per nm²", "note": "This is one patch of 1.5 nm² of one glass, whose sites differ from each other and from other patches'. It has strained small rings, and hollows about 5 Å deep.", "slab's_band_edges_from_the_vacuum_eV": {"r²SCAN+rVV10": {"highest_filled": -8.15, "lowest_empty": -1.93}, "HSE06-D3(BJ)": {"highest_filled": -9.09, "lowest_empty": -1.75}}}}, "precursor_on_the_clean_surfaces": {"Co(0001)": {"cell": "0.84 nm², 64 atoms before the gas, 3×3 k-points and 510 eV", "doubts": ["Some of these results are doubtful; see the notes after them."], "whole_molecule": {"shortest_distances_Å": {"its Co to the face's Co": 2.2, "its C to the face's Co": 2.12}, "its_most_stretched_bond": "Co–C, by 62%", "bader_charge_of_the_bound_molecule_e": -0.74, "binding_energy_eV": {"r²SCAN+rVV10": -1.87, "rev-vdW-DF2": -1.42, "optB88-vdW": -1.39, "spread": "0.48 eV (26%)"}, "vibrations": "calculated", "desorption": {"log10_prefactor_per_second_at_250_C": 18.2, "log10_rate_constant_per_second": {"r²SCAN+rVV10": [-4.5, -0.1, 2.8], "rev-vdW-DF2": [0.9, 4.2, 6.4], "optB88-vdW": [1.3, 4.5, 6.7], "spread": [5.8, 4.6, 3.9]}}}, "fastest_reaction_by_r²SCAN+rVV10_at_250_C": {"equation": "CoCp₂ → Co(C₅H₅)* + C₅H₅*", "doubts": ["Some of these results are doubtful; see the notes after them."], "sort": "scission of its Co–C₅H₅ bond", "lengths_at_its_top_Å": {"Co–C, parting": 2.1}, "bader_charge_of_the_gas's_atoms_at_its_end_e": -0.61, "vibrations": "calculated and estimated", "log10_prefactor_per_second_at_250_C": 13.0, "notes_on_the_results": {"doubts": ["A constrained structure stands in for its transition state, so its rate is rough.", "On its path the molecule comes near its periodic image, so the values include that contact."]}}, "other_reactions": [{"equation": "CoCp₂ → C₁₀H₉Co* + H*, by C–H scission"}], "notes_on_the_results": {"doubts": ["The bound molecule comes within 2.1 Å of its periodic image, so its energy includes that contact.", "The bound molecule has a bond far longer than in the gas (Co–C, by 62%), so it's only loosely called whole. Its binding, and the barriers that count from it, are those of a molecule that has already opened or partly come apart."]}}}, "inhibitor_on_the_clean_surfaces": {"Co(0001)": {"cell": "0.84 nm², 64 atoms before the gas, 3×3 k-points and 510 eV", "whole_molecule": {"shortest_distances_Å": {"its N to the face's Co": 2.25}, "its_most_stretched_bond": "Si–N, by 5%", "bader_charge_of_the_bound_molecule_e": -0.02, "binding_energy_eV": {"r²SCAN+rVV10": -1.08, "rev-vdW-DF2": -0.84, "optB88-vdW": -0.97, "spread": "0.24 eV (22%)"}, "vibrations": "calculated", "desorption": {"log10_prefactor_per_second_at_250_C": 18.4, "log10_rate_constant_per_second": {"r²SCAN+rVV10": [6.3, 8.7, 10.2], "rev-vdW-DF2": [9.2, 11.0, 12.2], "optB88-vdW": [7.7, 9.8, 11.1], "spread": [2.9, 2.3, 2.0]}}}, "fastest_reaction_by_r²SCAN+rVV10_at_250_C": {"equation": "SiMe₃(NMe₂) → C₅H₁₄NSi* + H*, by C–H scission", "doubts": ["Some of these results are doubtful; see the notes after them."], "sort": "scission of one of its C–H bonds", "lengths_at_its_top_Å": {"C–H, parting": 1.79}, "bader_charge_of_the_gas's_atoms_at_its_end_e": -0.66, "reaction_energy_eV": {"rev-vdW-DF2": -0.97}, "vibrations": "calculated", "log10_prefactor_per_second_at_250_C": 13.8, "notes_on_the_results": {"doubts": ["By r²SCAN+rVV10 at 250 °C its H could return within a second, so its rate holds only if that H is carried off.", "Its reaction energy is that of a lower form of the product, to which no way was calculated."]}}, "other_reactions": [{"equation": "SiMe₃(NMe₂) → SiMe₃* + NMe₂*", "doubts": ["Some of these results are doubtful; see the notes after them."], "r²SCAN+rVV10": {"reaction_energy_eV": -1.26}, "notes_on_the_results": {"doubts": ["No path was found.", "On its path the molecule comes near its periodic image, so the values include that contact."]}}]}, "SiO₂": {"cell": "1.45 nm², 101 atoms before the gas, 1×1 k-points and 540 eV", "whole_molecule": {"shortest_distances_Å": {"its N to the face's H": 1.61}, "its_most_stretched_bond": "Si–N, by 3%", "bader_charge_of_the_bound_molecule_e": 0.12, "binding_energy_eV": {"r²SCAN+rVV10": -1.08, "rev-vdW-DF2": -1.06, "optB88-vdW": -1.3, "HSE06-D3(BJ)": -1.18, "ωB97M-V": -1.06, "spread": "0.24 eV (22%)"}, "vibrations": "calculated", "desorption": {"log10_prefactor_per_second_at_250_C": 18.4, "log10_rate_constant_per_second": {"r²SCAN+rVV10": [6.5, 8.8, 10.3], "rev-vdW-DF2": [6.8, 9.0, 10.5], "optB88-vdW": [4.0, 6.7, 8.6], "HSE06-D3(BJ)": [5.4, 7.9, 9.6], "ωB97M-V": [6.9]}}}, "fastest_reaction_by_r²SCAN+rVV10_at_250_C": {"equation": "O–H* + SiMe₃(NMe₂) → O–SiMe₃* + HNMe₂", "doubts": ["Some of these results are doubtful; see the notes after them."], "sort": "exchange of its NMe₂ with the face's O–H", "lengths_at_its_top_Å": {"O–H, parting": 2.16, "H–N, forming": 1.02, "Si–O, forming": 1.93}, "reaction_energy_with_the_by_product_in_the_gas_eV": {"r²SCAN+rVV10": -0.99, "rev-vdW-DF2": -0.92, "optB88-vdW": -1.02, "HSE06-D3(BJ)": -1.01, "ωB97M-V": -1.0, "spread": "0.10 eV (10%)"}, "desorption_barrier_of_the_by_product_eV": {"r²SCAN+rVV10": 0.51, "rev-vdW-DF2": 0.47, "optB88-vdW": 0.66}, "vibrations": "calculated", "log10_prefactor_per_second_at_250_C": 12.1, "notes_on_the_results": {"doubts": ["An approximate top stands in for its transition state, so its rate is rough.", "Its top is a saddle that a separate search of ours found, and wasn't converged again here."]}}}}, "inhibitor_layers": {"Co(0001)": {"form": "a layer of SiC₅H₁₄N from SiMe₃(NMe₂), held by N–Co and C–Co bonds (SiMe₃(NMe₂) → SiC₅H₁₄N* + ½ H₂)", "molecules_in_the_cell": 3, "molecules_per_nm2": 2.0, "height_Å": 5.9, "bonds_to_the_face": {"C–Co": {"for_each_molecule": 3.0, "mean_Å": 2.2}, "N–Co": {"for_each_molecule": 1.0, "mean_Å": 2.1}}, "share_of_the_face_hidden_from_above": 0.81, "widest_opening_from_above_Å": 2.8, "widest_opening_with_one_missing_Å": 6.4, "energy_of_adding_the_first_eV": {"r²SCAN+rVV10": -0.88, "rev-vdW-DF2": -0.63, "optB88-vdW": -0.64, "spread": "0.25 eV (28%)"}, "loss_by_heat": {"equation": "C₅H₁₄NSi* → CH₃* + C₄H₁₁NSi*", "doubts": ["Only the scission of one of each molecule's Si–C bonds was searched. Its other bonds may part far sooner.", "Some of these results are doubtful; see the notes after them."], "reaction_energy_eV": {"r²SCAN+rVV10": 0.1, "rev-vdW-DF2": 0.13, "optB88-vdW": 0.28, "spread": "0.18 eV (180%)"}, "vibrations": "calculated and estimated", "log10_rate_of_crossing_its_top_per_molecule_per_second": {"r²SCAN+rVV10": [0.6, 2.9, 4.4], "rev-vdW-DF2": [1.9, 3.9, 5.3], "optB88-vdW": [0.7, 3.0, 4.5], "spread": [1.3, 1.0, 0.9]}, "notes_on_the_results": {"doubts": ["By r²SCAN+rVV10 at 250 °C its product mostly falls back, so its rate of crossing is an upper limit on its decomposing by this path.", "In C₅H₁₄NSi* → CH₃* + C₄H₁₁NSi* nothing was followed to the gas. Its products lie where the path ended, which may be far above their lowest places. So the molecule may decompose nearly as fast as it crosses that top."]}}}, "SiO₂": {"form": "a layer of SiC₃H₉ from SiMe₃(NMe₂), held by Si–O bonds, in place of some of the face's H (SiMe₃(NMe₂) + H* → SiC₃H₉* + C₂H₇N)", "molecules_in_the_cell": 4, "molecules_per_nm2": 2.8, "height_Å": 3.1, "bonds_to_the_face": {"Si–O": {"for_each_molecule": 1.0, "mean_Å": 1.67}}, "share_of_the_face_hidden_from_above": 0.79, "widest_opening_from_above_Å": 3.2, "widest_opening_with_one_missing_Å": 5.1, "face's_protons_left_in_the_cell": {"O–H": 2}, "energy_of_adding_the_first_eV": {"r²SCAN+rVV10": -1.06, "rev-vdW-DF2": -0.97, "optB88-vdW": -1.11, "HSE06-D3(BJ)": -1.12, "ωB97M-V": -1.06, "spread": "0.15 eV (14%)"}, "loss_by_heat": {"equation": "C₃H₉OSi* + H* → C₃H₁₀OSi", "doubts": ["Some of these results are doubtful; see the notes after them."], "reaction_energy_with_the_by_product_in_the_gas_eV": {"r²SCAN+rVV10": 2.16, "rev-vdW-DF2": 1.95, "optB88-vdW": 2.21, "HSE06-D3(BJ)": 2.31, "ωB97M-V": 2.17, "spread": "0.36 eV (17%)"}, "vibrations": "calculated and estimated", "log10_rate_per_molecule_per_second": {"r²SCAN+rVV10": [-5.6, -1.4, 1.1], "rev-vdW-DF2": [-3.7, -0.4, 1.9], "optB88-vdW": [-6.0, -1.5, 1.2], "HSE06-D3(BJ)": [-7.2, -2.5, 0.2], "ωB97M-V": [-5.7, -1.7, 0.8], "spread": [3.5, 2.1, 1.7]}, "notes_on_the_results": {"doubts": ["Its top has no imaginary vibration among the atoms that were moved, so it's very flat, or needs more of the face to move.", "A path with a saddle 0.28 eV lower was passed over, for its poorer product or its other stages.", "The step C₃H₉OSi* + H* → C₃H₁₀OSi uses up a cell's 2 remaining acidic H, so by itself it can take at most 2 of its 4 molecules, and only thins the layer.", "The layer is crowded, in that its weakest molecule gains 0.4 eV less than a lone one in r²SCAN+rVV10. Any one molecule's loss can relieve that, so a fast loss may only thin the layer."]}}, "loss_by_H₂": {"equation": "C₃H₉Si* + H₂ → C₃H₁₀Si + H*", "doubts": ["Some of these results are doubtful; see the notes after them."], "reaction_energy_with_the_by_product_in_the_gas_eV": {"rev-vdW-DF2": 1.13, "optB88-vdW": 1.4, "HSE06-D3(BJ)": 1.21}, "vibrations": "calculated", "log10_rate_per_molecule_per_second": {"rev-vdW-DF2": [-24.9, -19.4, -15.7], "optB88-vdW": [-25.6, -20.0, -16.1], "HSE06-D3(BJ)": [-25.7, -16.2], "ωB97M-V": [-27.4, -21.4, -17.4]}, "notes_on_the_results": {"doubts": ["The layer is crowded, in that its weakest molecule gains 0.4 eV less than a lone one in r²SCAN+rVV10. Any one molecule's loss can relieve that, so a fast loss may only thin the layer."]}}}}, "precursor_on_a_full_layer": {"Co(0001)": {"note": "These take the layer as given, though r²SCAN+rVV10 doesn't show it to stay at 150 or 250 or 350 °C.", "cell": "1.47 nm², with 175 atoms in the slab and its layer, 2×2 k-points and a cutoff of 510 eV", "not_searched": ["The products of scission of its Co–C₅H₅ bond didn't keep their bonds as DFT relaxed them."], "whole_molecule": {"shortest_distances_Å": {"its H to an inhibitor's H": 2.26}, "height_of_its_Co_above_the_undisturbed_layer's_highest_heavy_atom_Å": 0.9, "bader_charge_of_the_bound_molecule_e": 0.03, "binding_energy_eV": {"r²SCAN+rVV10": -0.71, "rev-vdW-DF2": -0.64, "optB88-vdW": -0.88, "spread": "0.24 eV (34%)"}, "vibrations": "estimated", "desorption": {"log10_prefactor_per_second_at_250_C": 16.5, "log10_rate_constant_per_second": {"r²SCAN+rVV10": [9.3, 10.7, 11.6], "rev-vdW-DF2": [10.1, 11.4, 12.2], "optB88-vdW": [7.3, 9.0, 10.2], "spread": [2.8, 2.4, 2.0]}}}, "fastest_reaction_by_r²SCAN+rVV10_at_250_C": {"equation": "CoCp₂ → C₁₀H₉Co* + H*, by C–H scission", "doubts": ["Some of these results are doubtful; see the notes after them."], "sort": "scission of one of its C–H bonds", "lengths_at_its_top_Å": {"C–H, parting": 1.46}, "reaction_energy_eV": {"r²SCAN+rVV10": -0.78, "rev-vdW-DF2": -0.84, "optB88-vdW": -1.03, "spread": "0.25 eV (32%)"}, "vibrations": "estimated", "notes_on_the_results": {"doubts": ["By r²SCAN+rVV10 at 250 °C its H could return within a second, so its rate holds only if that H is carried off.", "The search moved inhibitors by up to 2.9 Å across the face, and the energies include that. No barrier to those moves was calculated, so the layer may block more than this shows."]}}}, "SiO₂": {"note": "These take the layer as given, though r²SCAN+rVV10 doesn't show it to stay at 350 °C.", "cell": "1.45 nm², with 149 atoms in the slab and its layer, 1×1 k-points and a cutoff of 540 eV", "whole_molecule": {"shortest_distances_Å": {"its H to an inhibitor's H": 2.19}, "height_of_its_Co_above_the_undisturbed_layer's_highest_heavy_atom_Å": 1.5, "bader_charge_of_the_bound_molecule_e": 0.01, "binding_energy_eV": {"r²SCAN+rVV10": -0.52, "rev-vdW-DF2": -0.45, "optB88-vdW": -0.71, "HSE06-D3(BJ)": -0.53, "spread": "0.26 eV (50%)"}, "vibrations": "estimated", "desorption": {"log10_prefactor_per_second_at_250_C": 16.2, "log10_rate_constant_per_second": {"r²SCAN+rVV10": [11.3, 12.2], "rev-vdW-DF2": [12.2, 13.0, "at once"], "optB88-vdW": [9.0, 10.4, 11.3], "HSE06-D3(BJ)": [11.2, 12.2]}}}}}, "precursor_on_a_layer_with_one_molecule_missing": {"Co(0001)": {"note": "These take the layer as given, though r²SCAN+rVV10 doesn't show it to stay at 150 or 250 or 350 °C.", "cell": "1.47 nm², with 154 atoms in the slab and its layer, 2×2 k-points and a cutoff of 510 eV", "whole_molecule": {"shortest_distances_Å": {"its H to the face's Co": 2.81}, "height_of_its_Co_above_the_undisturbed_layer's_highest_heavy_atom_Å": -0.5, "bader_charge_of_the_bound_molecule_e": 0.21, "binding_energy_eV": {"r²SCAN+rVV10": -1.14, "rev-vdW-DF2": -1.14, "optB88-vdW": -1.36, "spread": "0.22 eV (19%)"}, "vibrations": "estimated", "desorption": {"log10_prefactor_per_second_at_250_C": 16.5, "log10_rate_constant_per_second": {"r²SCAN+rVV10": [4.2, 6.6, 8.2], "rev-vdW-DF2": [4.2, 6.5, 8.1], "optB88-vdW": [1.6, 4.5, 6.4], "spread": [2.6, 2.1, 1.8]}}}, "fastest_reaction_by_r²SCAN+rVV10_at_250_C": {"equation": "CoCp₂ → C₁₀H₉Co* + H*, by C–H scission", "doubts": ["Some of these results are doubtful; see the notes after them."], "sort": "scission of one of its C–H bonds", "lengths_at_its_top_Å": {"C–H, parting": 1.44}, "reaction_energy_eV": {"r²SCAN+rVV10": -1.69, "rev-vdW-DF2": -1.59, "optB88-vdW": -1.68, "spread": "0.10 eV (6%)"}, "vibrations": "estimated", "log10_prefactor_per_second_at_250_C": 11.0, "notes_on_the_results": {"doubts": ["By r²SCAN+rVV10 at 250 °C its H could return within a second, so its rate holds only if that H is carried off."]}}}}, "comparison": {"about": "These are calculated steps on ideal slabs, and no forecast of whether or where a film grows, even where the methods agree. A rule that we built on such steps called 22 of 50 published cases of selective deposition rightly (44%), where always saying “no selectivity” gets 25. What follows comes from the same states as the rates above. The precursor's uptake is how often an empty site gains it for at least a second. Where the bound molecule stays that long, every collision is assumed to count, less any that a calculated saddle before that state turns back. Otherwise it's the collisions times the chance of its likeliest reaction that leaves its central atom there. It has a range where a product can fall back or carry that atom off, or where the whole molecule, if it ignored its neighbours, would fill most sites but leaves within a second, as the further step that uses that state up takes a second or no time. Where r²SCAN+rVV10 has a by-product leave within that second, its calculated exit is the further step, and gives no range. By our own criterion the inhibitor stays where a lone molecule takes the layer's form within 100 s at 100 Pa, and then can't return to the gas within a second. A form that loses an H to a metal, or an acidic one to a bare metallic nitride's N or a metal's adsorbed O (whose hop to the metal is assumed), stays instead unless it's over 0.2 eV uphill in free energy, with that H adsorbed or gone as H₂ at 0.1 Pa, and always where we lack the H's energy. The layer is then taken to be complete, unless heat removes one of its molecules, or takes one over the top of a scission on a metal (other than a β hydrogen's), within a second, which may only thin it, and the precursor then has no rate. Nor has it where a form that wouldn't last crosses such a top, or loses one of two fragments other than H, sooner than it returns to the gas. Otherwise, where no form stays the surface is taken to be clean, though a few molecules may still break there, and where only another form does, whose layer wasn't calculated, the precursor has no rate. A layer is full by our own cut-off on what a further molecule gains, and a missing molecule's site is as it was before the inhibitor came. Further bonds, cross-links and reactions of a molecule's leftover ligands are left out, and only a few sorts of loss were searched. A form that has given off a by-product is assumed not to return, though on a hydroxylated oxide it might, by taking a neighbouring OH's proton.", "the_inhibitor's_fate": {"Co(0001)": {"note": "These leave out a possible way of decomposing, which wasn't searched.", "r²SCAN+rVV10": ["thins or decomposes", "thins or decomposes", "thins or decomposes"], "rev-vdW-DF2": ["thins or decomposes", "thins or decomposes", "has no known fate (its layer's energies and a lone molecule's disagree)"], "optB88-vdW": ["thins or decomposes", "thins or decomposes", "has no known fate (its layer's energies and a lone molecule's disagree)"]}, "SiO₂": {"r²SCAN+rVV10": ["stays", "stays", "is thinned by heat"], "rev-vdW-DF2": ["stays", "stays", "is thinned by heat"], "optB88-vdW": ["stays", "stays", "is thinned by heat"], "HSE06-D3(BJ)": ["stays", "stays", "is thinned by heat"], "ωB97M-V": ["stays", "stays", "is thinned by heat"]}}, "log10_of_the_precursor's_uptake_on_Co(0001)_over_that_on_SiO₂": {"without the inhibitor": {"r²SCAN+rVV10": [5.8, 5.3, 5.2], "rev-vdW-DF2": [11.5, 7.5], "optB88-vdW": [7.1, 5.6, 4.6]}}, "at_250_C": {"the inhibitor": "By r²SCAN+rVV10, on Co(0001) the inhibitor thins or decomposes, and on SiO₂ it stays. On Co(0001) the layer's form lasts only if the H that it loses is carried off. On Co(0001) heat breaks up a better-held molecule of the layer in very roughly 10^-3 s (C₅H₁₄NSi* → CH₃* + C₄H₁₁NSi*, +0.1 eV), though its fragments may rejoin. What that leaves can differ from the calculated gap. On SiO₂ the inhibitor's own barrier is rough, as its top is no saddle. On SiO₂ heat removes a better-held molecule of the layer in very roughly 10^1 s (C₃H₉OSi* + H* → C₃H₁₀OSi, +2.2 eV), but that uses up the acidic H, and so only thins it. What that leaves can differ from the calculated gap. On SiO₂ one more molecule would still lower the free energy, by about 0.5 eV. On SiO₂ our full layer is denser than most measured trimethylsilyl layers on silica, so a real one may block far less.", "without the inhibitor": "By r²SCAN+rVV10, on Co(0001) the precursor binds by 1.9 eV and stays, and is assumed to be taken up at every collision, which is an upper limit, as any barrier on its way in is left out. On Co(0001) its bound state already has a bond far longer than in the gas, and so is partly reacted. On SiO₂ the precursor is taken up by reacting (O–H* + CoCp₂ → O–Co(C₅H₅)* + CpH), at about 10^-1 s⁻¹. Its calculated uptake is at least tenfold faster on Co(0001) by all 3 methods."}}}